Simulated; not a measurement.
{"material": "amorphous SiO₂/largely crystalline HfO₂ with an oxide layer of 75% V and 25% Be", "family": "dipole layers between amorphous silica and largely crystalline hafnia", "design": {"dopant": "Be", "codopant": "V", "share": 75}, "added_cations_1e14_per_cm2": {"Be": 1.81, "V": 5.44}, "method": "Learned potentials made this structure. NEP89 quenched the two films, and PET-MAD relaxed them, and then, with every mass set to 25 u, melted the middle of the stack at 5000 K, held it at 3200 K for 4.5 ps, cooled it to 1400 K in 9 ps and then to 100 K, and relaxed it. r²SCAN at 500 eV (PAW, Γ point, dipole correction) then relaxed it for up to 12 steps, towards 0.12 eV/Å. Atoms tagged 0 stayed where the potentials put them, and those tagged 2 moved as one body. The undoped stacks' and crystalline oxides' values were calculated beforehand in the DFT code, with the same PAW files. A threshold shift is the vacuum step of a blank, which is the same stack with a layer of HfO₂, less this stack's.", "check_against_measurements": "This method missed its check: for six elements, differences between mean shifts were 0.32 V off, where 0.25 was allowed and predicting no change gives 0.44. That supports a large change's direction, and not its size. The other quantities are unchecked. No measured shift was compared for Be. No measured shift was compared for V.", "limits": "There is no silicon channel, gate metal or fixed charge, and the layer was put at the interface by hand. The potentials have no explicit long-range electrostatics. PET-MAD's energies favour large dipoles more than r²SCAN's do, so it probably exaggerates differences between layers. The slab's free faces can set its gap. The melt's height is fixed by an assumed volume for each oxide, which the added thickness mostly repeats.", "note": "This is one small glass. Its step scatters from glass to glass by 0.6 to 1.2 V, depending on the layer, so only the mean of many is a prediction. A state's shares are as the DFT code divides it among the atoms, and another division would give other shares.", "zero_of_the_shifts": "The blank only adds HfO₂ to HfO₂, which should shift nothing, yet its vacuum step lies 0.26 ± 0.05 V from that of the stack with no layer, for an unknown cause. So the zero of these shifts is unsure by about that much, and those from the blank were mostly more negative than the measured ones.", "threshold_shift_of_all_cells_V": {"mean": 0.0, "standard_error": 0.072, "cells": 127, "mean_from_the_stack_with_no_layer": 0.265}, "r2SCAN": {"vacuum_step_hafnia_less_silica_eV": -1.656, "slab_gap_eV": 2.709, "highest_filled_state_shares": {"O": 0.95, "Si": 0.01, "Hf": 0.0, "V": 0.03, "Be": 0.01}, "lowest_empty_state_shares": {"O": 0.26, "Si": 0.0, "Hf": 0.04, "V": 0.69, "Be": 0.0}, "threshold_shift_V": 0.016, "largest_force_left_eV_per_angstrom": 0.081, "dopants": {"Be": {"effective_coordination_number": 3.4, "oxygen_bond_angstrom": 1.603, "share_of_its_oxygens_on_Si": 0.14, "share_of_its_oxygens_on_Hf": 0.0}, "V": {"effective_coordination_number": 3.79, "oxygen_bond_angstrom": 1.705, "share_of_its_oxygens_on_Si": 0.3, "share_of_its_oxygens_on_Hf": 0.35}}, "Si_O_Si_bridges": 43, "oxygens_on_one_Si": 10, "O_O_bonds": 0}, "HSE06_on_that_structure": {"vacuum_step_hafnia_less_silica_eV": -1.763, "slab_gap_eV": 3.966}, "structure_from_the_learned_potentials": {"cell_angstrom": [10.5, 10.5, 29.0], "elements": "O O Si O Si O Si O O O O Si O Si O O Si O O O O O O Si O O O O Si O O O Si Si Si O O Si O O Si O Si O O Si Si O O Si O Si Si O Si Si O O O O O O O O O O O Si O O Si Si O O Hf Hf O O O Hf Hf O O O O Hf Hf O Hf O Hf Hf O O O O O O O Hf Hf O O O O O O O O O Hf Hf O O O Hf Hf O O Hf O Hf O O O O Hf O Hf Hf O Hf Hf O O O O O Hf O Hf O O O V O O O O V Be O O V O O O Be O O V O V O O O O O V", "tags": "0000110011101101010100000011000010000101101100111010111101000110010010101112212211121221222121112122111121111221121212222122211122211222121212211111111111111111111111111", "positions_angstrom": [[2.664, 7.051, 7.281], [5.564, 3.476, 7.753], [6.219, 0.589, 6.782], [2.446, 10.055, 8.692], [5.183, 4.056, 11.602], [7.282, 9.911, 9.793], [6.163, 3.412, 6.252], [1.375, 8.033, 5.248], [7.633, 7.961, 13.777], [6.94, 6.58, 9.771], [9.827, 7.578, 11.974], [8.824, 4.387, 7.07], [5.47, 5.65, 11.479], [7.596, 1.916, 11.836], [7.292, 1.156, 7.894], [1.023, 5.798, 10.786], [5.41, 6.345, 5.758], [4.26, 7.082, 9.633], [6.736, 7.254, 5.449], [10.093, 9.311, 14.191], [0.376, 8.959, 7.5], [8.032, 5.595, 7.75], [9.531, 3.603, 8.31], [0.558, 3.048, 8.332], [3.46, 4.846, 8.331], [6.916, 9.828, 6.048], [4.233, 4.204, 12.944], [8.22, 1.818, 10.319], [0.179, 8.973, 5.901], [4.008, 6.889, 5.064], [3.392, 2.081, 8.353], [5.607, 4.732, 5.435], [0.706, 4.239, 11.223], [7.649, 8.38, 6.24], [3.836, 6.4, 8.208], [9.908, 4.815, 5.929], [5.872, 1.86, 5.785], [10.295, 0.193, 15.053], [5.21, 6.528, 7.357], [0.9, 8.49, 10.059], [9.276, 3.784, 13.458], [7.77, 8.082, 7.85], [5.617, 6.954, 10.558], [9.54, 6.839, 9.462], [9.162, 8.438, 5.602], [3.307, 0.58, 7.73], [8.114, 6.817, 8.755], [0.024, 3.9, 14.496], [9.76, 4.376, 11.986], [0.934, 4.253, 5.824], [1.647, 3.459, 12.325], [4.21, 3.451, 8.616], [8.233, 0.607, 9.208], [7.042, 0.404, 12.147], [0.766, 9.625, 8.903], [6.3, 9.887, 11.079], [0.987, 2.714, 5.202], [4.517, 3.496, 10.231], [1.383, 4.032, 7.353], [1.86, 5.415, 5.191], [4.829, 0.07, 7.478], [0.925, 3.256, 9.904], [9.815, 0.015, 9.194], [2.594, 0.757, 6.275], [7.766, 3.491, 6.27], [8.677, 2.326, 12.98], [0.278, 0.039, 5.395], [2.464, 6.873, 5.661], [6.009, 8.296, 11.384], [0.528, 1.597, 7.584], [0.118, 7.171, 10.618], [1.073, 1.298, 6.054], [9.833, 1.714, 18.246], [3.355, 5.397, 15.463], [8.828, 5.048, 19.846], [2.429, 8.671, 23.515], [0.958, 8.674, 22.121], [2.355, 3.694, 19.658], [8.929, 8.682, 21.914], [2.431, 1.669, 23.514], [8.607, 8.749, 19.776], [10.075, 10.382, 20.247], [7.558, 6.654, 19.64], [1.283, 10.422, 23.935], [7.368, 8.422, 17.907], [2.43, 5.167, 23.512], [10.346, 3.42, 22.399], [1.744, 3.993, 16.904], [7.683, 5.172, 23.499], [3.728, 6.919, 23.885], [5.093, 6.921, 22.409], [3.674, 1.838, 19.689], [3.726, 10.42, 23.89], [6.667, 0.503, 16.946], [9.928, 8.671, 18.275], [6.028, 8.659, 15.67], [8.93, 1.671, 21.917], [5.062, 9.524, 13.513], [0.961, 5.169, 22.116], [5.09, 10.421, 22.412], [3.713, 5.114, 19.847], [2.816, 8.91, 12.217], [4.61, 5.21, 18.02], [1.961, 9.019, 18.81], [3.675, 8.675, 21.929], [2.828, 2.736, 14.924], [10.048, 6.987, 20.3], [4.83, 3.42, 20.346], [7.999, 4.533, 14.215], [6.205, 8.672, 22.116], [5.094, 3.42, 22.408], [0.754, 3.256, 18.528], [10.146, 3.347, 20.326], [6.207, 1.669, 22.122], [1.15, 6.776, 16.679], [10.348, 6.921, 22.398], [3.647, 8.579, 19.746], [8.98, 6.924, 23.867], [6.537, 10.419, 23.934], [7.682, 8.672, 23.5], [8.933, 5.173, 21.914], [1.186, 5.471, 15.248], [1.283, 3.421, 23.936], [8.978, 10.424, 23.877], [3.679, 1.668, 21.928], [4.378, 10.443, 20.149], [0.568, 10.442, 18.317], [1.837, 1.389, 18.924], [7.684, 1.67, 23.505], [10.345, 10.424, 22.402], [3.727, 3.416, 23.884], [3.795, 3.67, 16.602], [8.581, 1.68, 19.849], [6.207, 5.172, 22.114], [6.538, 3.424, 23.93], [1.285, 6.918, 23.93], [4.947, 6.901, 20.187], [8.978, 3.423, 23.87], [0.763, 7.107, 18.558], [3.679, 5.167, 21.928], [6.096, 6.695, 18.294], [0.961, 1.672, 22.12], [6.539, 6.923, 23.928], [7.56, 10.462, 19.757], [1.972, 2.228, 13.583], [8.873, 0.745, 15.454], [9.992, 6.595, 14.534], [2.208, 6.17, 13.491], [4.977, 6.92, 13.9], [9.307, 7.85, 13.647], [5.948, 8.26, 14.068], [4.858, 8.479, 18.078], [7.133, 5.63, 16.891], [7.163, 4.285, 15.771], [6.438, 3.072, 11.899], [0.656, 1.195, 14.027], [7.691, 3.453, 19.563], [7.825, 1.369, 16.278], [4.236, 2.24, 17.841], [7.828, 2.943, 16.493], [3.883, 10.059, 12.433], [2.434, 6.697, 19.628], [3.816, 5.731, 13.819], [4.78, 10.453, 10.91], [3.04, 1.131, 12.857], [5.556, 3.848, 15.52], [10.283, 5.141, 18.446], [0.728, 10.476, 16.352], [6.188, 9.396, 17.111]]}, "structure_after_r2SCAN": {"cell_angstrom": [10.5, 10.5, 29.0], "elements": "O O Si O Si O Si O O O O Si O Si O O Si O O O O O O Si O O O O Si O O O Si Si Si O O Si O O Si O Si O O Si Si O O Si O Si Si O Si Si O O O O O O O O O O O Si O O Si Si O O Hf Hf O O O Hf Hf O O O O Hf Hf O Hf O Hf Hf O O O O O O O Hf Hf O O O O O O O O O Hf Hf O O O Hf Hf O O Hf O Hf O O O O Hf O Hf Hf O Hf Hf O O O O O Hf O Hf O O O V O O O O V Be O O V O O O Be O O V O V O O O O O V", "tags": "0000110011101101010100000011000010000101101100111010111101000110010010101112212211121221222121112122111121111221121212222122211122211222121212211111111111111111111111111", "positions_angstrom": [[2.664, 7.051, 7.281], [5.564, 3.476, 7.753], [6.219, 0.589, 6.782], [2.446, 10.055, 8.692], [5.151, 4.009, 11.582], [7.268, 9.866, 9.764], [6.163, 3.412, 6.252], [1.375, 8.033, 5.248], [7.486, 7.853, 13.684], [7.006, 6.58, 9.807], [9.702, 7.511, 11.879], [8.824, 4.387, 7.07], [5.531, 5.574, 11.456], [7.518, 1.84, 11.813], [7.292, 1.156, 7.894], [0.977, 5.769, 10.786], [5.41, 6.345, 5.758], [4.283, 7.041, 9.642], [6.736, 7.254, 5.449], [9.968, 9.171, 14.075], [0.376, 8.959, 7.5], [8.032, 5.595, 7.75], [9.531, 3.603, 8.31], [0.558, 3.048, 8.332], [3.46, 4.846, 8.331], [6.916, 9.828, 6.048], [4.105, 4.171, 12.843], [8.165, 1.772, 10.313], [0.179, 8.973, 5.901], [4.008, 6.889, 5.064], [3.392, 2.081, 8.353], [5.607, 4.732, 5.435], [0.621, 4.218, 11.203], [7.649, 8.38, 6.24], [3.836, 6.4, 8.208], [9.908, 4.815, 5.929], [5.872, 1.86, 5.785], [10.155, 0.057, 14.927], [5.21, 6.528, 7.357], [0.888, 8.486, 10.065], [9.14, 3.724, 13.39], [7.77, 8.082, 7.85], [5.645, 6.896, 10.553], [9.596, 6.821, 9.358], [9.162, 8.438, 5.602], [3.307, 0.58, 7.73], [8.13, 6.816, 8.74], [-0.142, 3.792, 14.456], [9.656, 4.336, 11.936], [0.934, 4.253, 5.824], [1.53, 3.417, 12.323], [4.21, 3.451, 8.616], [8.219, 0.573, 9.198], [6.983, 0.329, 12.123], [0.765, 9.619, 8.902], [6.269, 9.825, 11.034], [0.987, 2.714, 5.202], [4.495, 3.462, 10.217], [1.383, 4.032, 7.353], [1.86, 5.415, 5.191], [4.829, 0.07, 7.478], [0.907, 3.236, 9.906], [9.809, 0.007, 9.196], [2.594, 0.757, 6.275], [7.766, 3.491, 6.27], [8.608, 2.247, 12.938], [0.278, 0.039, 5.395], [2.464, 6.873, 5.661], [5.988, 8.246, 11.385], [0.528, 1.597, 7.584], [0.099, 7.151, 10.573], [1.073, 1.298, 6.054], [9.59, 1.505, 18.087], [3.198, 5.25, 15.358], [8.578, 4.83, 19.684], [2.144, 8.454, 23.362], [0.673, 8.457, 21.968], [2.098, 3.481, 19.533], [8.644, 8.465, 21.761], [2.146, 1.452, 23.361], [8.36, 8.543, 19.625], [9.812, 10.178, 20.096], [7.302, 6.439, 19.507], [0.998, 10.205, 23.782], [7.15, 8.21, 17.769], [2.145, 4.95, 23.359], [10.061, 3.203, 22.246], [1.579, 3.82, 16.791], [7.398, 4.955, 23.346], [3.443, 6.702, 23.732], [4.808, 6.704, 22.256], [3.424, 1.631, 19.535], [3.442, 10.203, 23.737], [6.524, 0.322, 16.827], [9.684, 8.476, 18.123], [5.831, 8.504, 15.555], [8.644, 1.454, 21.764], [4.961, 9.495, 13.437], [0.676, 4.952, 21.963], [4.806, 10.204, 22.258], [3.452, 4.902, 19.704], [2.799, 8.78, 12.068], [4.376, 5.008, 17.886], [1.706, 8.815, 18.696], [3.39, 8.458, 21.776], [2.699, 2.572, 14.798], [9.78, 6.776, 20.15], [4.57, 3.214, 20.196], [7.832, 4.449, 14.115], [5.92, 8.455, 21.962], [4.809, 3.203, 22.255], [0.523, 3.056, 18.372], [9.893, 3.136, 20.165], [5.922, 1.452, 21.969], [0.96, 6.618, 16.585], [10.063, 6.704, 22.244], [3.403, 8.373, 19.593], [8.695, 6.707, 23.714], [6.252, 10.202, 23.78], [7.397, 8.455, 23.347], [8.648, 4.956, 21.761], [1.027, 5.341, 15.151], [0.998, 3.204, 23.782], [8.693, 10.207, 23.724], [3.394, 1.451, 21.775], [4.122, 10.233, 20.008], [0.33, 10.245, 18.174], [1.59, 1.188, 18.782], [7.4, 1.453, 23.352], [10.06, 10.207, 22.249], [3.442, 3.2, 23.731], [3.623, 3.494, 16.491], [8.333, 1.467, 19.687], [5.922, 4.955, 21.961], [6.253, 3.208, 23.777], [1.0, 6.701, 23.777], [4.694, 6.686, 20.04], [8.693, 3.206, 23.717], [0.523, 6.927, 18.445], [3.394, 4.95, 21.775], [5.847, 6.503, 18.167], [0.676, 1.455, 21.967], [6.254, 6.706, 23.775], [7.307, 10.252, 19.597], [1.84, 2.086, 13.459], [8.725, 0.59, 15.318], [9.83, 6.463, 14.42], [2.02, 6.086, 13.413], [4.776, 6.87, 13.776], [9.159, 7.727, 13.544], [5.798, 8.171, 13.938], [4.635, 8.288, 17.942], [6.918, 5.427, 16.792], [6.972, 4.12, 15.641], [6.353, 2.98, 11.916], [0.517, 1.067, 13.917], [7.445, 3.236, 19.407], [7.673, 1.195, 16.148], [4.016, 2.03, 17.7], [7.655, 2.768, 16.328], [3.804, 9.978, 12.309], [2.189, 6.496, 19.5], [3.634, 5.659, 13.73], [4.754, 10.382, 10.82], [2.894, 1.033, 12.658], [5.372, 3.678, 15.37], [10.046, 4.935, 18.298], [0.581, 10.315, 16.223], [5.995, 9.227, 16.997]]}, "run_times": ["melt and quench of 2 cells with the learned potential PET-MAD, 64 runs (169 atoms): 3,076 to 5,686 s each on 4 vCPUs (AMD EPYC, Intel Xeon).", "r²SCAN relaxation, 127 runs (169 atoms): 107 to 1,197 s each on 16 vCPUs (AMD EPYC, Intel Xeon).", "HSE06 single point, 4 runs (169 atoms): 589 to 665 s each on 16 vCPUs (AMD EPYC)."]}